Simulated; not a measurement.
{"formula": "Mg2Ru2Ga", "space_group": "P4/mbm", "property": "plasma frequency and Fermi velocity", "method": {"name": "r²SCAN", "program": "The DFT code and BoltzTraP2 26.3.1", "known_error": "In our tests on 28 metals, its plasma frequencies missed the measured ones by 13% in the median and were mostly too high, most of all in the magnets Fe and FeSn, at 1.7 and 2.6 times the measured."}, "notes": ["BoltzTraP2 interpolated the bands from 315 irreducible k-points. The sums over the Fermi surface are at 300 K, without spin–orbit coupling. The plasma frequency is Drude's, unscreened. All electrons are taken to have one mean free path λ, which isn't calculated. Correlations that make electrons heavier are left out.", "These are the figures of the magnetic order that is given, and can change much with that order.", "The remaining notes are on the crystal's structure and ground state.", "r²SCAN can give a metal moments that are too large, or that the real one lacks, and can choose the wrong order."], "caution": "The crystal's structure or ground state is in some doubt; see the notes after the results.", "values": {"plasma_frequency_eV": 3.18, "rms_fermi_velocity_1e5_m_per_s": 3.37, "resistivity_times_mean_free_path_1e-16_ohm_m2": 19.7, "lowest_plasma_frequency_eV": 2.86, "highest_plasma_frequency_eV": 3.75, "resistivity_times_mean_free_path_along_best_axis_1e-16_ohm_m2": 14.8, "resistivity_times_mean_free_path_along_worst_axis_1e-16_ohm_m2": 23.5, "spin_polarisation_of_current_percent": -11}, "structure": {"cell": {"a": 6.314, "c": 4.217}, "sites": [["Mg", "4g", 0.1661, 0.6661, 0], ["Ru", "4h", 0.3646, 0.8646, 0.5], ["Ga", "2b", 0, 0, 0.5]], "relaxed_in": "r²SCAN", "starting_structure": "a calculated one from the Alexandria database"}, "ground_state": {"method": "r²SCAN", "program": "dft", "energy_above_hull_meV_per_atom": 68, "magnetic_order": "ferromagnetic"}, "notes_on_the_results": {"notes": ["The plasma frequency is 2.86 eV in the ab plane and 3.75 along c, with a root mean square of 3.18.", "The resistivity times λ is 23.5 × 10⁻¹⁶ Ω m² in the ab plane and 14.8 along c, with a harmonic mean of 19.7.", "The mean plasma frequency is 2.12 eV for the majority spin and 2.37 eV for the minority spin, which add in squares. In these sums the two spins have 0.19 and 0.39 states per eV and atom, with root-mean-square velocities of 3.90 and 3.07 × 10⁵ m/s. With one relaxation time, the current's spin polarisation is 11%, in favour of the minority spin.", "The remaining notes are on the crystal's structure and ground state.", "The ground state leaves out spin–orbit coupling, which is strong on Ru, and can change or remove the moments, and with them the order and any gap."]}, "run_times": {"this_property": ["r²SCAN single point with band energies, 5 runs (10 atoms, 512 k-points, spin-polarised): from 13 s (bands at 135 k-points) to 55 s (bands at 320 k-points) on 16 vCPUs, summing to 2.2 min.", "BoltzTraP2, band interpolation and Boltzmann transport, 3 runs (10 atoms): from 7 s (12 bands, 58 irreducible k-points) to 8 s (13 bands, 315 irreducible k-points) on 4 vCPUs (AMD EPYC), summing to 22 s.", "Together these used 37 vCPU-minutes."]}}